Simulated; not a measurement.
{"material": "Sn on AlGaN₂(000-1)", "family": "contacts to nitride semiconductors", "design": {"semiconductor": "AlGaN2", "face": "(000-1)", "contact": "Sn"}, "name": "Sn on AlGaN₂(000-1)", "semiconductor": "AlGaN2", "semiconductor_face": "(000-1)", "contact": "Sn", "contact_structure": "white tin", "contact_space_group": "I4_1/amd", "spin": "none, so any magnetic order is left out", "terminating_element": null, "segregated_element": null, "method": "Periodic cells of alternating semiconductor and contact, each with two interfaces and its own orientation of the contact, which takes the strain. The learned potential PET-MAD chose each cell's endings and arrangement. Our DFT code then relaxed all but the semiconductor's middle in r²SCAN (PAW, 480 eV). A barrier joins r²SCAN's Fermi level to the bulk's HSE06 band edges through the electrostatic potential in that middle, with spin–orbit coupling in the valence edge. It is the named face's, and the interface energy is the mean of that face's and the opposite one's. The interface energy is against the bulk semiconductor and the strained contact, whose strain energy is the learned potential's, at the chemical potentials given, which are in the middle of any range that is left free, and against the pure element for any added atoms. That with no reservoir has each cell at the potentials that favour it least, of those that the two crystals allow with the difference between the two mixed elements held as given. A relaxation has settled once its forces are under 0.12 eV/Å and the next step promises under 0.03 eV, or once they are under 0.35 eV/Å and two steps have gained under 0.03 eV.", "check_against_measurements": {"summary": "This method failed its comparison with measurements on such contacts. Against published electron barriers of 13 contacts on GaN and AlN, it was 1.16 eV off (root mean square), though studies of n-type and p-type layers differ by more than that among themselves. Within one study, the difference between two contacts was 1.00 eV off, which is worse than the 0.42 eV of predicting none. AlGaN₂, BN, most compounds and interface energies are unchecked. That comparison came before the search was made to favour stoichiometric faces, and a rerun of most of its cases was still worse than predicting none. The calculated gaps of GaN and AlN are 3.15 and 5.61 eV, against a measured 3.43 (Liu et al., MRS Proceedings) and 6.02 (Physical Review B 82, 075208, 2010). So these values are this method's, and aren't known to be a real contact's.", "properties": {}}, "notes": ["with one cell, the barrier is that of the arrangement found, and another search could give a different one", "across this face the ordered alloy is a stack of pure planes, and each face is tried with only three of its four endings, so which parent compound's layer the contact meets, and a surplus of up to a plane, needn't be a preference", "on this polar face the barrier is rough, as the potential's slope in the semiconductor's middle is followed in a straight line to the face", "every interface is clean and at 0 K; the search lets the outer 3 to 4 Å of each crystal mix, which for a reactive metal can take up most or all of the contact, as that may be only 11 Å thick", "the search is short and can miss the lowest arrangement, and the barriers have no image lowering or band bending", "the k-mesh is shifted to leave out the zone's centre, so states at a band's very edge aren't sampled; a negative barrier means that the Fermi level lies in the band, and its size is rough", "VASP supplied the band edges' small steps from the k-mesh to the true extrema, and the spin–orbit shift", "the two mixed elements' chemical potentials differ as the energies of formation of AlN and GaN do, or as nearly as the contact allows", "in choosing the cells, any more or less N than a stoichiometric face has was priced at whichever end of the semiconductor's range of chemical potentials favours it least", "AlGaN₂ is an ordered crystal, which stands for the alloy with equal parts", "the search could add or remove outer atoms, so the element that meets the contact needn't be the one that usually ends this face"], "electron_barrier_eV": 2.79, "hole_barrier_eV": 1.39, "hse06_band_gap_eV": 4.18, "interface_energy_J_per_m2": 1.53, "interface_energy_with_no_reservoir_J_per_m2": 1.68, "values_are": "means over the cells", "cells_without_a_result": 0, "barrier_standard_error_eV": 0.27, "barrier_standard_error_is": "from the 0.27 eV by which such a contact's cells usually scatter", "chemical_potentials_against_the_elements_eV": {"Al": -2.6, "Ga": -0.65, "N": -0.65, "Sn": 0.0}, "cells": [{"contact_face": "(110)", "contact_strains_percent": [5.8, -2.2], "area_angstrom2": 68.5, "formula": "Al32Ga32N66Sn41", "electron_barrier_eV": 2.79, "hole_barrier_eV": 1.39, "interface_energy_J_per_m2": 1.53, "rough_electron_barrier_at_the_opposite_face_eV": 1.19, "k_mesh": [4, 4, 1], "largest_force_eV_per_angstrom": 0.059, "relaxation_settled": true, "thickest_mixed_layer_angstrom": 0.0, "contact_atoms": 41, "contact_atoms_over_3.6_angstrom_from_the_semiconductors": 30, "structure_from_the_learned_potential": {"lattice_angstrom": [[6.291, 0.0, 0.0], [0.0, 10.896, 0.0], [0.05, 4.866, 38.074]], "species": ["Sn", "Sn", "Sn", "Sn", "Sn", "Sn", "Sn", "Sn", "Sn", "Sn", "N", "N", "Ga", "Ga", "Ga", "N", "N", "Ga", "N", "N", "Ga", "N", "N", "Ga", "N", "N", "Ga", "Ga", "Al", "Al", "Al", "Al", "Al", "Al", "Al", "Al", "N", "N", "N", "N", "N", "N", "N", "N", "Ga", "Ga", "Ga", "Ga", "Ga", "Ga", "Ga", "Ga", "N", "N", "N", "N", "N", "N", "N", "N", "Al", "Al", "Al", "Al", "Al", "Al", "Al", "Al", "N", "N", "N", "N", "N", "N", "N", "N", "Ga", "Ga", "Ga", "Ga", "Ga", "Ga", "Ga", "Ga", "N", "N", "N", "N", "N", "N", "N", "N", "Al", "Al", "Al", "Al", "Al", "Al", "Al", "Al", "N", "N", "N", "N", "N", "N", "N", "N", "Ga", "Ga", "Ga", "Ga", "Ga", "Ga", "Ga", "Ga", "N", "N", "N", "N", "N", "N", "N", "N", "Al", "Al", "Al", "Al", "Al", "Al", "Al", "Al", "N", "N", "N", "N", "N", "N", "N", "N", "Sn", "Sn", "Sn", "Sn", "Sn", "Sn", "Sn", "Sn", "Sn", "Sn", "Sn", "Sn", "Sn", "Sn", "Sn", "Sn", "Sn", "Sn", "Sn", "Sn", "Sn", "Sn", "Sn", "Sn", "Sn", "Sn", "Sn", "Sn", "Sn", "Sn", "Sn"], "cartesian_positions_angstrom": [[0.365, -1.417, -12.744], [5.731, 6.503, -12.648], [2.026, 4.68, -12.667], [4.268, 2.575, -13.15], [3.324, 8.63, -12.728], [3.167, 6.426, -10.5], [6.1, 4.037, -10.807], [6.3, 1.018, -11.147], [3.16, 2.498, -10.408], [3.194, 10.157, -10.328], [4.596, 0.843, -9.864], [1.753, 0.838, -9.907], [4.717, 0.915, -7.934], [1.588, 0.915, -7.962], [3.147, 9.106, -7.928], [0.002, 5.497, -7.363], [3.14, 5.425, -7.279], [3.142, 3.613, -7.933], [4.694, 8.137, -7.293], [1.602, 8.138, -7.292], [4.677, 6.326, -8.054], [4.745, 2.729, -7.281], [6.302, 0.014, -7.287], [1.611, 6.334, -8.083], [1.539, 2.725, -7.293], [3.146, 0.028, -7.225], [6.286, 3.664, -7.986], [6.294, 9.063, -7.518], [6.293, 5.458, -5.421], [1.605, 8.138, -5.356], [0.004, 0.038, -5.349], [1.565, 2.732, -5.382], [3.144, 5.43, -5.382], [4.691, 8.14, -5.354], [3.147, 10.91, -5.352], [4.726, 2.735, -5.376], [4.717, 6.342, -4.827], [0.001, 9.073, -4.885], [4.723, 0.917, -4.809], [0.001, 3.65, -4.832], [1.574, 6.342, -4.824], [3.147, 9.077, -4.815], [1.571, 0.917, -4.808], [3.143, 3.622, -4.823], [4.718, 6.356, -2.846], [0.0, 9.08, -2.846], [4.718, 0.908, -2.846], [0.0, 3.632, -2.846], [1.573, 6.356, -2.846], [3.145, 9.08, -2.846], [1.573, 0.908, -2.846], [3.145, 3.632, -2.846], [6.291, 5.448, -2.178], [1.573, 8.172, -2.178], [0.0, 0.0, -2.178], [1.573, 2.724, -2.178], [3.145, 5.448, -2.178], [4.718, 8.172, -2.178], [3.145, 10.896, -2.178], [4.718, 2.724, -2.178], [6.291, 5.448, -0.286], [1.573, 8.172, -0.286], [0.0, 0.0, -0.286], [1.573, 2.724, -0.286], [3.145, 5.448, -0.286], [4.718, 8.172, -0.286], [3.145, 10.896, -0.286], [4.718, 2.724, -0.286], [4.718, 6.356, 0.286], [0.0, 9.08, 0.286], [4.718, 0.908, 0.286], [0.0, 3.632, 0.286], [1.573, 6.356, 0.286], [3.145, 9.08, 0.286], [1.573, 0.908, 0.286], [3.145, 3.632, 0.286], [4.718, 6.356, 2.252], [0.0, 9.08, 2.252], [4.718, 0.908, 2.252], [0.0, 3.632, 2.252], [1.573, 6.356, 2.252], [3.145, 9.08, 2.252], [1.573, 0.908, 2.252], [3.145, 3.632, 2.252], [6.291, 5.448, 2.919], [1.573, 8.172, 2.919], [0.0, 0.0, 2.919], [1.573, 2.724, 2.919], [3.145, 5.448, 2.919], [4.718, 8.172, 2.919], [3.145, 10.896, 2.919], [4.718, 2.724, 2.919], [6.293, 5.449, 4.817], [1.574, 8.168, 4.815], [-0.0, 0.002, 4.812], [1.578, 2.728, 4.819], [3.144, 5.445, 4.819], [4.719, 8.171, 4.811], [3.148, 10.897, 4.812], [4.717, 2.728, 4.814], [4.717, 6.358, 5.38], [-0.002, 9.082, 5.383], [4.718, 0.909, 5.392], [-0.001, 3.63, 5.384], [1.572, 6.356, 5.39], [3.147, 9.082, 5.385], [1.573, 0.904, 5.385], [3.149, 3.63, 5.4], [6.29, 9.08, 7.339], [3.144, 9.081, 7.343], [4.708, 6.348, 7.341], [6.286, 3.63, 7.348], [1.572, 0.91, 7.341], [4.72, 0.924, 7.355], [1.576, 6.352, 7.366], [3.158, 3.637, 7.383], [1.57, 8.186, 7.998], [1.566, 2.717, 7.992], [3.15, 5.456, 8.014], [6.288, -0.0, 8.014], [6.277, 5.446, 7.995], [3.148, 0.003, 8.017], [4.719, 8.171, 8.01], [4.733, 2.72, 8.049], [1.566, 8.107, 9.891], [6.289, 0.007, 9.893], [1.622, 2.756, 9.88], [3.145, 10.897, 9.898], [4.72, 8.158, 9.89], [0.036, 5.481, 9.888], [3.085, 5.416, 9.948], [4.686, 2.778, 9.973], [1.559, 6.354, 10.435], [3.129, 3.632, 10.454], [1.568, 0.908, 10.466], [6.291, 9.081, 10.469], [3.146, 9.073, 10.458], [4.719, 0.912, 10.505], [4.711, 6.348, 10.482], [0.034, 3.654, 10.492], [1.621, 1.125, 12.625], [3.048, 8.874, 12.604], [0.05, 9.116, 12.634], [4.663, 0.795, 12.666], [0.582, 3.991, 12.553], [4.714, 6.293, 12.621], [2.669, 5.123, 14.594], [4.966, 3.003, 14.907], [0.253, 7.115, 15.135], [3.905, 9.376, 15.477], [1.482, 0.409, 15.58], [0.232, 4.564, 17.03], [1.489, 8.731, 17.294], [2.658, 2.698, 16.941], [3.986, 6.67, 16.919], [5.167, 0.649, 16.957], [5.176, 8.755, 18.943], [6.559, 2.027, 19.208], [1.582, 6.206, 19.204], [2.765, -0.089, 19.135], [4.099, 4.239, 19.123], [1.733, 3.689, 21.223], [2.995, 8.128, 21.152], [4.215, 1.703, 21.167], [5.443, 6.263, 21.024], [0.414, 10.193, 21.124], [7.004, 7.707, 23.167], [1.796, 0.997, 23.164], [2.532, 5.28, 23.655], [4.353, 10.055, 23.129], [5.212, 3.891, 22.863]]}, "structure_relaxed_in_r2scan": {"lattice_angstrom": [[6.291, 0.0, 0.0], [0.0, 10.896, 0.0], [-0.311, 5.084, 37.995]], "species": ["Sn", "Sn", "Sn", "Sn", "Sn", "Sn", "Sn", "Sn", "Sn", "Sn", "N", "N", "Ga", "Ga", "Ga", "N", "N", "Ga", "N", "N", "Ga", "N", "N", "Ga", "N", "N", "Ga", "Ga", "Al", "Al", "Al", "Al", "Al", "Al", "Al", "Al", "N", "N", "N", "N", "N", "N", "N", "N", "Ga", "Ga", "Ga", "Ga", "Ga", "Ga", "Ga", "Ga", "N", "N", "N", "N", "N", "N", "N", "N", "Al", "Al", "Al", "Al", "Al", "Al", "Al", "Al", "N", "N", "N", "N", "N", "N", "N", "N", "Ga", "Ga", "Ga", "Ga", "Ga", "Ga", "Ga", "Ga", "N", "N", "N", "N", "N", "N", "N", "N", "Al", "Al", "Al", "Al", "Al", "Al", "Al", "Al", "N", "N", "N", "N", "N", "N", "N", "N", "Ga", "Ga", "Ga", "Ga", "Ga", "Ga", "Ga", "Ga", "N", "N", "N", "N", "N", "N", "N", "N", "Al", "Al", "Al", "Al", "Al", "Al", "Al", "Al", "N", "N", "N", "N", "N", "N", "N", "N", "Sn", "Sn", "Sn", "Sn", "Sn", "Sn", "Sn", "Sn", "Sn", "Sn", "Sn", "Sn", "Sn", "Sn", "Sn", "Sn", "Sn", "Sn", "Sn", "Sn", "Sn", "Sn", "Sn", "Sn", "Sn", "Sn", "Sn", "Sn", "Sn", "Sn", "Sn"], "cartesian_positions_angstrom": [[0.203, -1.877, -12.229], [5.725, 6.242, -12.582], [2.112, 4.63, -12.587], [4.591, 2.674, -13.035], [3.204, 8.726, -12.729], [3.096, 6.547, -10.473], [6.193, 3.948, -10.756], [6.297, 0.844, -11.164], [3.138, 2.528, -10.416], [3.192, 10.182, -10.353], [4.602, 0.849, -9.866], [1.73, 0.858, -9.903], [4.715, 0.923, -7.942], [1.581, 0.924, -7.96], [3.145, 9.124, -7.961], [-0.016, 5.509, -7.359], [3.132, 5.423, -7.28], [3.138, 3.618, -7.957], [4.688, 8.157, -7.283], [1.6, 8.158, -7.287], [4.658, 6.348, -8.1], [4.74, 2.735, -7.274], [6.296, 0.015, -7.28], [1.597, 6.346, -8.113], [1.534, 2.732, -7.28], [3.143, 0.042, -7.22], [6.28, 3.673, -7.992], [6.289, 9.067, -7.59], [6.285, 5.468, -5.434], [1.596, 8.151, -5.368], [0.001, 0.033, -5.358], [1.561, 2.74, -5.387], [3.14, 5.438, -5.399], [4.692, 8.151, -5.364], [3.144, 10.915, -5.36], [4.722, 2.742, -5.385], [4.711, 6.352, -4.814], [-0.001, 9.08, -4.849], [4.723, 0.922, -4.8], [-0.003, 3.658, -4.819], [1.571, 6.352, -4.816], [3.144, 9.085, -4.805], [1.567, 0.923, -4.799], [3.142, 3.63, -4.81], [4.718, 6.356, -2.846], [0.0, 9.08, -2.846], [4.718, 0.908, -2.846], [0.0, 3.632, -2.846], [1.573, 6.356, -2.846], [3.145, 9.08, -2.846], [1.573, 0.908, -2.846], [3.145, 3.632, -2.846], [6.291, 5.448, -2.178], [1.573, 8.172, -2.178], [0.0, 0.0, -2.178], [1.573, 2.724, -2.178], [3.145, 5.448, -2.178], [4.718, 8.172, -2.178], [3.145, 10.896, -2.178], [4.718, 2.724, -2.178], [6.291, 5.448, -0.286], [1.573, 8.172, -0.286], [0.0, 0.0, -0.286], [1.573, 2.724, -0.286], [3.145, 5.448, -0.286], [4.718, 8.172, -0.286], [3.145, 10.896, -0.286], [4.718, 2.724, -0.286], [4.718, 6.356, 0.286], [0.0, 9.08, 0.286], [4.718, 0.908, 0.286], [0.0, 3.632, 0.286], [1.573, 6.356, 0.286], [3.145, 9.08, 0.286], [1.573, 0.908, 0.286], [3.145, 3.632, 0.286], [4.718, 6.356, 2.252], [0.0, 9.08, 2.252], [4.718, 0.908, 2.252], [0.0, 3.632, 2.252], [1.573, 6.356, 2.252], [3.145, 9.08, 2.252], [1.573, 0.908, 2.252], [3.145, 3.632, 2.252], [6.291, 5.448, 2.919], [1.573, 8.172, 2.919], [0.0, 0.0, 2.919], [1.573, 2.724, 2.919], [3.145, 5.448, 2.919], [4.718, 8.172, 2.919], [3.145, 10.896, 2.919], [4.718, 2.724, 2.919], [6.296, 5.452, 4.822], [1.576, 8.17, 4.821], [0.002, 0.003, 4.816], [1.579, 2.73, 4.823], [3.147, 5.448, 4.826], [4.721, 8.172, 4.816], [3.15, 10.899, 4.817], [4.72, 2.731, 4.82], [4.722, 6.361, 5.379], [0.002, 9.084, 5.378], [4.722, 0.913, 5.384], [0.003, 3.635, 5.381], [1.576, 6.36, 5.389], [3.151, 9.084, 5.38], [1.576, 0.909, 5.379], [3.152, 3.634, 5.395], [6.3, 9.081, 7.34], [3.152, 9.083, 7.344], [4.718, 6.349, 7.349], [6.296, 3.635, 7.351], [1.578, 0.917, 7.342], [4.727, 0.927, 7.351], [1.584, 6.355, 7.375], [3.163, 3.641, 7.385], [1.58, 8.19, 7.993], [1.574, 2.722, 7.996], [3.159, 5.458, 8.011], [6.296, 0.002, 7.997], [6.287, 5.448, 8.0], [3.155, 0.007, 7.999], [4.728, 8.175, 8.002], [4.743, 2.724, 8.03], [1.582, 8.118, 9.9], [6.3, 0.013, 9.88], [1.633, 2.758, 9.898], [3.151, 10.908, 9.884], [4.732, 8.167, 9.888], [0.051, 5.485, 9.906], [3.098, 5.422, 9.958], [4.698, 2.778, 9.956], [1.574, 6.368, 10.425], [3.151, 3.634, 10.439], [1.578, 0.914, 10.454], [6.306, 9.091, 10.457], [3.159, 9.086, 10.446], [4.727, 0.917, 10.47], [4.725, 6.358, 10.477], [0.04, 3.654, 10.499], [1.568, 1.037, 12.64], [3.123, 9.018, 12.618], [0.06, 9.139, 12.633], [4.662, 0.827, 12.638], [0.427, 3.873, 12.616], [4.722, 6.332, 12.62], [2.643, 5.103, 14.322], [4.777, 3.013, 14.9], [0.303, 7.001, 15.114], [3.85, 9.398, 15.533], [1.529, 0.401, 15.673], [0.096, 4.532, 17.047], [1.384, 8.698, 17.255], [2.512, 2.756, 17.057], [3.882, 6.651, 16.77], [5.16, 0.716, 16.902], [5.141, 8.609, 19.037], [6.633, 1.794, 19.333], [1.653, 6.124, 19.143], [2.817, -0.188, 19.163], [4.136, 4.284, 19.07], [1.705, 3.628, 21.272], [2.917, 8.006, 21.19], [4.166, 1.86, 21.095], [5.388, 6.168, 21.129], [0.406, 9.957, 21.196], [7.017, 7.573, 23.302], [1.607, 0.918, 23.157], [2.941, 5.494, 23.342], [4.162, 10.222, 22.969], [5.48, 3.692, 22.988]]}}], "notes_on_the_results": {"notes": ["the search could add or remove atoms at the chemical potentials given, as if from a reservoir, and the interface energy includes what that gained; had the two crystals been their only source, with pure elements left over or the alloy's proportions shifted, the same cells would give 1.68 J/m², or less if those elements reacted in turn"]}, "run_times": ["structure search with the learned potential PET-MAD (171 atoms): 767 s on 16 vCPUs (AMD EPYC).", "r²SCAN relaxation in our DFT code (171 atoms): 265 s on 16 vCPUs (AMD EPYC).", "r²SCAN single point in our DFT code (171 atoms): 743 s on 16 vCPUs (AMD EPYC)."]}